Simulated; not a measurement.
{"formula": "Rb2LiVS4", "space_group": "Fddd", "property": "phonon spectrum", "method": {"name": "harmonic phonons by finite displacements in r²SCAN+rVV10", "program": "The DFT code for the forces and phonopy 4.13 for the interpolation, with our own scripts for the force constants and sums", "known_error": "In our tests of r²SCAN on insulators without moments, the highest optical frequency at Γ, without any longitudinal shift, was typically 1.3% from the measured one (91 crystals) and the entropy at 298 K 1.2% (62), with nine in ten within about 6 and 4%, but one soft polar mode was 30% too low."}, "notes": ["The force constants are from frozen waves at 5 distinct wavevectors, on a superlattice that is at least 11 Å across.", "The LO–TO splitting is from Born charges and ε∞ found by perturbation theory with r²SCAN.", "The sums over the modes are given whether or not the crystal survives to each temperature, and leave out anharmonicity and thermal expansion.", "An instability between the calculated wavevectors could be missed, as could a weak one to a uniform strain.", "The Debye temperature is that of a Debye spectrum with the same mean frequency, and can lie far from the usual one, which rests on the sound waves.", "Wavevectors q are in the reciprocal axes of the conventional cell. After ≡ comes the shortest equivalent one.", "The remaining notes are on the crystal's structure and ground state.", "The gap in r²SCAN+rVV10 is typically 20 to 30% too narrow, by our tests."], "caution": "Some of these results are doubtful; see the notes after them.", "structure": {"origin_choice": 2, "cell": {"a": 5.786, "b": 13.011, "c": 23.057}, "sites": [["Rb", "16g", 0.125, 0.125, 0.4463], ["Li", "8a", 0.125, 0.125, 0.125], ["V", "8b", 0.125, 0.125, 0.625], ["S", "32h", 0.0923, 0.28, 0.9283]], "relaxed_in": "r²SCAN+rVV10", "starting_structure": "a measured one from the Crystallography Open Database"}, "values": {"has_imaginary_modes": null, "highest_frequency_cm-1": 533, "optical_frequencies_at_gamma_cm-1": [12, 38, 40, 48, 54, 54, 75, 81, 86, 87, 89, 91, 95, 95, 96, 98, 100, 105, 107, 128, 130, 181, 182, 195, 197, 197, 202, 231, 231, 239, 242, 322, 322, 342, 342, 418, 419, 437, 440, 498, 502, 505, 519, 524, 526], "frequencies_at_zone_boundary_cm-1": {"q = (0, 0, 1)": [18, 18, 28, 28, 36, 36, 48, 48, 57, 57, 79, 79, 91, 91, 92, 92, 97, 97, 103, 103, 116, 116, 129, 129, 182, 182, 196, 196, 200, 200, 231, 231, 241, 241, 322, 322, 342, 342, 418, 418, 439, 439, 502, 502, 519, 519, 525, 525], "q = (1, 0, 0) ≡ (0, 1, 1)": [31, 31, 42, 42, 47, 47, 62, 62, 62, 62, 70, 70, 85, 85, 89, 89, 100, 100, 102, 102, 111, 111, 128, 128, 179, 179, 192, 192, 201, 201, 231, 231, 244, 244, 321, 321, 342, 342, 418, 418, 443, 443, 496, 496, 517, 517, 533, 533], "q = (1/2, 1/2, 1/2)": [32, 36, 41, 44, 51, 56, 61, 65, 70, 72, 79, 79, 86, 91, 94, 100, 100, 103, 103, 106, 110, 112, 128, 129, 175, 175, 203, 203, 205, 205, 207, 208, 247, 248, 329, 329, 348, 348, 417, 417, 492, 494, 496, 497, 500, 505, 506, 516], "q = (0, 1, 0)": [34, 34, 41, 41, 52, 52, 58, 58, 62, 62, 68, 68, 80, 80, 97, 97, 100, 100, 101, 101, 111, 111, 128, 128, 179, 179, 192, 192, 201, 201, 231, 231, 244, 244, 321, 321, 342, 342, 418, 418, 443, 443, 499, 499, 516, 516, 533, 533]}, "dispersion_cm-1": {"(ζ, 0, 0)": {"ζ = 0": [0, 0, 0, 12, 38, 41, 48, 54, 56, 75, 81, 86, 87, 91, 95, 95, 96, 98, 100, 100, 105, 107, 128, 130, 181, 182, 195, 197, 197, 202, 231, 231, 239, 242, 322, 322, 342, 342, 418, 419, 440, 496, 498, 502, 505, 519, 524, 526], "ζ = 1/2*": [26, 37, 37, 46, 50, 53, 66, 68, 73, 73, 79, 80, 83, 88, 89, 98, 103, 103, 104, 106, 110, 113, 127, 130, 175, 176, 203, 204, 204, 205, 206, 209, 247, 248, 329, 329, 347, 348, 416, 417, 493, 494, 495, 498, 500, 503, 508, 515], "ζ = 1": [31, 31, 42, 42, 47, 47, 62, 62, 62, 62, 70, 70, 85, 85, 89, 89, 100, 100, 102, 102, 111, 111, 128, 128, 179, 179, 192, 192, 201, 201, 231, 231, 244, 244, 321, 321, 342, 342, 418, 418, 443, 443, 496, 496, 517, 517, 533, 533]}, "(0, ζ, 0)": {"ζ = 0": [0, 0, 0, 12, 38, 41, 48, 54, 56, 75, 81, 86, 87, 89, 91, 95, 96, 98, 100, 105, 107, 117, 129, 130, 181, 182, 195, 197, 197, 202, 231, 231, 239, 242, 322, 322, 342, 342, 418, 419, 437, 440, 502, 505, 519, 520, 524, 526], "ζ = 1/2*": [17, 25, 26, 39, 47, 49, 50, 52, 59, 66, 75, 78, 80, 92, 92, 94, 94, 98, 102, 108, 111, 113, 128, 129, 180, 180, 194, 195, 199, 202, 231, 231, 242, 243, 322, 322, 342, 342, 418, 418, 440, 442, 499, 507, 509, 519, 529, 531], "ζ = 1": [34, 34, 41, 41, 52, 52, 58, 58, 62, 62, 68, 68, 80, 80, 97, 97, 100, 100, 101, 101, 111, 111, 128, 128, 179, 179, 192, 192, 201, 201, 231, 231, 244, 244, 321, 321, 342, 342, 418, 418, 443, 443, 499, 499, 516, 516, 533, 533]}, "(0, 0, ζ)": {"ζ = 0": [0, 0, 0, 12, 38, 41, 48, 54, 54, 75, 81, 86, 87, 89, 91, 95, 95, 96, 98, 105, 105, 123, 128, 130, 181, 182, 195, 197, 197, 202, 231, 231, 239, 242, 322, 322, 342, 342, 418, 419, 437, 440, 498, 505, 519, 519, 524, 526], "ζ = 1/2*": [11, 11, 19, 25, 34, 37, 44, 55, 56, 69, 79, 80, 88, 90, 93, 95, 96, 97, 100, 105, 108, 121, 129, 130, 181, 182, 195, 197, 198, 201, 231, 231, 240, 242, 322, 322, 342, 342, 418, 419, 438, 440, 499, 504, 519, 519, 524, 526], "ζ = 1": [18, 18, 28, 28, 36, 36, 48, 48, 57, 57, 79, 79, 91, 91, 92, 92, 97, 97, 103, 103, 116, 116, 129, 129, 182, 182, 196, 196, 200, 200, 231, 231, 241, 241, 322, 322, 342, 342, 418, 418, 439, 439, 502, 502, 519, 519, 525, 525]}}, "density_of_states": {"bin_width_cm-1": 40, "percent_of_modes": [6, 18, 23, 3, 6, 10, 4, 0, 8, 0, 4, 3, 11, 2]}, "mean_frequency_cm-1": 211, "mean_frequency_by_element_cm-1": {"Rb": 68, "Li": 365, "V": 320, "S": 217}, "debye_temperature_of_the_mean_frequency_K": 406, "widest_gap_cm-1": 73, "branch_groups": [{"branches": 24, "range_cm-1": [0, 130], "kinetic_energy_percent": {"Rb": 50, "S": 40}}, {"branches": 2, "range_cm-1": [175, 182], "kinetic_energy_percent": {"S": 98}}, {"branches": 6, "range_cm-1": [192, 231], "kinetic_energy_percent": {"S": 86, "V": 12}}, {"branches": 2, "range_cm-1": [239, 248], "kinetic_energy_percent": {"S": 87, "V": 12}}, {"branches": 2, "range_cm-1": [321, 329], "kinetic_energy_percent": {"Li": 77, "S": 19}}, {"branches": 2, "range_cm-1": [342, 348], "kinetic_energy_percent": {"Li": 81, "S": 14}}, {"branches": 2, "range_cm-1": [416, 419], "kinetic_energy_percent": {"S": 99}}, {"branches": 8, "range_cm-1": [437, 533], "kinetic_energy_percent": {"V": 37, "S": 36, "Li": 27}}], "zero_point_energy_meV_per_atom": 39.3, "vibrational_free_energy_meV_per_atom": {"50 K": 38, "100 K": 33, "200 K": 12, "298 K": -19, "600 K": -154, "1000 K": -392}, "vibrational_entropy_J_per_K_mol_atoms": {"50 K": 6.0, "100 K": 14.0, "200 K": 25.9, "298 K": 34.3, "600 K": 50.6, "1000 K": 63.0}, "isochoric_heat_capacity_J_per_K_mol_atoms": {"50 K": 8.7, "100 K": 14.3, "200 K": 19.8, "298 K": 22.1, "600 K": 24.1, "1000 K": 24.6}, "isochoric_specific_heat_at_298_K_J_per_g_K": 0.496, "mean_on_site_force_constant_N_per_m": {"Rb": 28, "Li": 60, "V": 418, "S": 128}, "rms_displacement_along_one_axis_at_298_K_Å": null, "rms_displacement_along_one_axis_at_0_K_Å": null, "rms_displacement_by_axis_at_298_K_Å": null}, "ground_state": {"method": "r²SCAN+rVV10", "program": "dft", "energy_above_hull_meV_per_atom": 0, "magnetic_order": "none"}, "notes_on_the_results": {"notes": ["No mode is imaginary at the wavevectors that were calculated. Between them the interpolation dips to 4i cm⁻¹ in a few modes, which is probably its own error.", "The optical frequencies at Γ are without the shift of the longitudinal modes, which takes none above the highest.", "The zone's boundary is listed only where a wave doubles the cell. The softest mode there has 52% of its kinetic energy on Rb, 33% on S and 13% on V.", "The displacements are unsettled and may be far off, and the sums at 50 to 200 K are less sure than the rest, since they rest on the longest waves, which the interpolation makes too soft.", "A mode at Γ or on the zone's boundary is too soft, beside the calculation's noise, to be sure of its frequency or that it's real.", "The dispersion's lines are in the reciprocal axes of the conventional cell, and run from Γ up to the wave that doubles the primitive cell. A point with * is interpolated, which is least sure for the lowest branches, and can make a real mode imaginary. At ζ = 0 the longitudinal modes have their shift for that direction. Here the interpolation may well make the lowest modes too soft."]}, "run_times": {"this_property": ["r²SCAN+rVV10 single point, 60 runs: from 12 s (16 atoms, 96 k-points) to 45 s (32 atoms, 48 k-points) on 16 vCPUs (AMD EPYC), summing to 28 min.", "r²SCAN DFPT permittivity and Born charges with their ground state (16 atoms, 40 k-points, further k-points of its own for the field's response): 22 s on 16 vCPUs (AMD EPYC).", "phonopy, phonon spectrum and thermal properties from given force constants (16 atoms): 10 s on 4 vCPUs (Intel Xeon).", "phonopy, phonon density of states from given force constants (16 atoms): 5 s on 4 vCPUs (Intel Xeon).", "phonopy, phonon dispersion from given force constants (16 atoms): 1 s on 4 vCPUs (Intel Xeon).", "Together these used 7.7 vCPU-hours."]}}